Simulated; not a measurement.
{"formula": "Bi3O4Cl", "space_group": "C2/c", "property": "relaxed structure and ground state", "method": {"name": "PBEsol", "program": "VASP 6.6.1", "in_general": "The crystal is relaxed with density functional theory in VASP, a plane-wave PAW code, using PBEsol, a GGA functional, with spin. DFT starts from a learned potential's guess (PET-MAD or PET-OMat) where that lies near the starting structure, and from the starting structure too where the guess goes far. A few collinear magnetic orders are tried wherever a moment survives, and the relaxation keeps the starting symmetry unless such an order lowers it. All this is at 0 K, for perfectly ordered crystals, without zero-point energy, spin–orbit coupling, a Hubbard U or long-range dispersion forces. VASP gives the energies, forces and stresses, and our own optimiser moves the atoms and the cell, with the stress corrected for the finite cutoff.", "caveats": ["Spin–orbit coupling, which is left out, may narrow this gap. In our tests on 266 insulators with bismuth, pooled over methods from PBE and r²SCAN to hybrids and G₀W₀, it took 0.45 eV off the gap in the median, and up to 1.7."]}, "values": {"volume_Å3_per_atom": 18.41, "density_g_per_cm3": 8.19, "formation_energy_eV_per_atom": -1.273, "band_gap_eV": 2.23, "least_direct_gap_eV": 2.33, "magnetic_order": "none"}, "structure": {"cell": {"a": 19.15, "b": 5.667, "c": 5.679, "beta": 107.08}, "sites": [["Bi", "4e", 0, 0.7144, 0.25], ["Bi", "8f", 0.1466, 0.211, 0.4372], ["O", "8f", 0.0685, 0.4423, 0.5022], ["O", "8f", 0.0906, 0.0354, 0.104], ["Cl", "4c", 0.25, 0.25, 0]], "relaxed_in": "PBEsol", "starting_structure": "a measured one from the Crystallography Open Database", "before_relaxation": {"space_group": "C2/c", "cell": {"a": 19.281, "b": 5.648, "c": 5.695, "beta": 105.65}, "sites": [["Bi", "4e", 0, 0.7075, 0.25], ["Bi", "8f", 0.1466, 0.2078, 0.4332], ["O", "8f", 0.0651, 0.4337, 0.4794], ["O", "8f", 0.0931, 0.0381, 0.1074], ["Cl", "4c", 0.25, 0.25, 0]]}}, "measured": ["Measured at an unlisted temperature: a = 19.281 Å, b = 5.648 Å, c = 5.695 Å and β = 105.65° (Zeitschrift für Kristallographie - New Crystal Structures 213, 695, 1998; COD 8101670). The relaxed volume is 1.4% smaller. In the measured cell, the relaxed fractional coordinates put every atom within 0.14 Å of its measured place."], "notes_on_the_results": {"notes": ["Relaxed Bi₃O₄Cl: space group C2/c, 16 atoms in the primitive cell, 18.41 Å³ per atom, 8.19 g/cm³", "Neighbours: Bi1 has 8 O (4 at 2.25 to 2.36 and 4 at 2.65 to 2.80 Å). Bi2 has 3 O (1 at 2.10, 1 at 2.13 and 1 at 2.14 Å) and 4 Cl (2 at 3.23, 1 at 3.60 and 1 at 3.61 Å) [distorted BiO₃ trigonal pyramid; 1 more O at 3.17 Å]. O1 has 3 Bi (1 at 2.10, 1 at 2.25 and 1 at 2.36 Å). O2 has 4 Bi (2 at 2.13 to 2.14 and 2 at 2.65 to 2.80 Å, the nearest two 121° apart). Cl has 8 Bi (4 at 3.23, 2 at 3.60 and 2 at 3.61 Å). The shortest Bi–Bi distance is 3.71 Å.", "Formation energy: −1.273 eV per atom, from rhombohedral Bi (space group R-3m), O₂ molecules and Cl₂ molecules.", "Magnetism: no moments survive from a start with parallel spins.", "Band gap (PBEsol): 2.23 eV, indirect, from the zone-boundary point k = (0.5, 0.5, 0) to the zone-boundary point k = (1, 0, 0). The least direct gap is 2.33 eV, at the zone-boundary point k = (1, 0, 0). Spin–orbit coupling, which is left out, may narrow this gap. In our tests on 266 insulators with bismuth, pooled over methods from PBE and r²SCAN to hybrids and G₀W₀, it took 0.45 eV off the gap in the median, and up to 1.7. Here k is in the reciprocal axes of the conventional cell."]}, "run_times": {"this_calculation": ["VASP, PBEsol single point (16 atoms, 20 k-points, spin-polarised, light settings): 68 s on 32 vCPUs (AMD EPYC).", "The learned potential PET-OMat, finite-difference Hessian to precondition DFT's relaxation, 2 runs (16 atoms): 9 s each on 4 vCPUs (Intel Xeon).", "VASP, PBEsol relaxation, 2 runs (16 atoms): 2.5 min (64 k-points, 3 steps) and 4.1 min (20 k-points, 6 steps) on 32 vCPUs.", "VASP, PBEsol single point with band energies (16 atoms, 32 k-points, bands at 112 k-points): 3.4 min on 32 vCPUs (Intel Xeon).", "Together these used 5.9 vCPU-hours."]}}